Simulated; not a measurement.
{"formula": "Ca2Ru3Ir2B4", "space_group": "Fmmm", "property": "electric field gradients and quadrupole couplings", "method": {"name": "r²SCAN", "program": "dft", "known_error": "These runs use's own PAW data, which differ from the ground state's."}, "notes": ["The gradients are for atoms at rest. Vzz is the tensor's principal value of largest size. A coupling is the size of eQVzz/h, for the isotope's tabulated quadrupole moment Q (Stone, IAEA, INDC(NDS)-0833, 2021). A site's number counts its element's sites in the structure's order.", "Spin–orbit coupling is left out, which can move the gradients at and beside Ir. In our tests it moved some heavy elements' by next to nothing, and Bi's in Bi₂Se₃ by over half."], "caution": "Some of these results are doubtful; see the notes after them.", "values": {"sites": {"Ca": {"Vzz_1e21_V_per_m2": -3.0, "asymmetry": 0.69, "isotope": "43Ca", "quadrupole_coupling_size_MHz": 2.96, "highest_NQR_line_MHz": 0.603}, "Ru1": {"Vzz_1e21_V_per_m2": -7.83, "asymmetry": 0.1, "isotope": "101Ru", "quadrupole_coupling_size_MHz": 87.1, "highest_NQR_line_MHz": 26.1}, "Ru2": {"Vzz_1e21_V_per_m2": 14.3, "asymmetry": 0.47, "isotope": "101Ru", "quadrupole_coupling_size_MHz": 159, "highest_NQR_line_MHz": 45.9}, "Ir": {"Vzz_1e21_V_per_m2": 23.1, "asymmetry": 0.31, "Vzz_axis": "at 88° to its shortest bond (to B)", "isotope": "191Ir", "quadrupole_coupling_size_MHz": 456, "highest_NQR_line_MHz": 232}, "B": {"Vzz_1e21_V_per_m2": 0.99, "asymmetry": 0.24, "isotope": "11B", "quadrupole_coupling_size_MHz": 0.97, "highest_NQR_line_MHz": 0.489}}}, "structure": {"cell": {"a": 5.542, "b": 9.741, "c": 11.256}, "sites": [["Ca", "8i", 0, 0, 0.3579], ["Ru", "4a", 0, 0, 0], ["Ru", "8f", 0.25, 0.25, 0.25], ["Ir", "8e", 0.25, 0.25, 0], ["B", "16m", 0, 0.1653, 0.132]], "relaxed_in": "r²SCAN", "starting_structure": "a calculated one, made by putting other elements into a structure from the Materials Project or the Crystallography Open Database and relaxing it with the learned potential PET-OMat"}, "ground_state": {"method": "r²SCAN", "program": "dft", "energy_above_hull_meV_per_atom": 66, "magnetic_order": "none"}, "notes_on_the_results": {"notes": ["By Löwdin's projections in the DFT code, Ir's d orbitals hold 7.87 electrons, and dxy + dx²−y² − (dxz + dyz)/2 − dz² is −0.38, with z along the axis of Vzz. These counts move charge from anions to cations, so they compare only between sites with like neighbours, and to about 0.03 electron. A positive imbalance makes Vzz more positive, but uneven p orbitals, which aren't counted, often outweigh it.", "The gradient at Ir is less sure than the known error says.", "At Ca, Ru1, Ru2 and B, a coarser mesh of k-points may change the gradient by up to a quarter, or by 0.04 × 10²¹ V/m² where it is small."]}, "run_times": {"this_property": ["r²SCAN single point with electric field gradients (11 atoms, 1,372 k-points): 97 s on 4 vCPUs (Intel Xeon).", "r²SCAN single point with electric field gradients on a coarser k-mesh as a check (11 atoms, 675 k-points): 57 s on 4 vCPUs (Intel Xeon).", "r²SCAN single point (11 atoms, 675 k-points): 13 s on 16 vCPUs (Intel Xeon).", "Together these used 14 vCPU-minutes."]}}